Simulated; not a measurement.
{"formula": "La3FeCu", "space_group": "C2/m", "property": "Bader charges", "method": {"name": "r²SCAN, with Bader's analysis of the density", "program": "our DFT code", "known_error": "In our tests on over 100 crystals, our DFT code's and VASP's mean charges of an element differed by 0.01 e in the median, and by about 0.3 e at most, in perchlorates, where our DFT code's match a calculation with all the electrons."}, "notes": ["Sites are numbered by element in the order of the structure's list, and are given only where an element's atoms differ by 0.05 e or more.", "A Bader charge is not an oxidation state: in a salt it's usually smaller, and in an alloy it also counts how the atoms share the space.", "Our own script averages the atoms' charges, and gives any maximum of the density on a bond between two like atoms of a non-metal or metalloid to those atoms.", "The remaining notes are on the crystal's structure and ground state.", "r²SCAN puts the magnetic metals Cr, Fe and Co too low in energy beside many of their compounds, so one that has been made can seem unstable, most of all where that element is among its competing phases.", "r²SCAN can give a metal moments that are too large, or that the real one lacks, and can choose the wrong order."], "caution": "Some of these results are doubtful; see the notes after them.", "structure": {"cell": {"a": 16.636, "b": 3.917, "c": 8.614, "beta": 95.76}, "sites": [["La", "4i", 0.0643, 0, 0.3236], ["La", "4i", 0.2278, 0, 0.6811], ["La", "4i", 0.4025, 0, 0.0639], ["Fe", "4i", 0.2219, 0, 0.0526], ["Cu", "4i", 0.4256, 0, 0.4224]], "relaxed_in": "r²SCAN", "starting_structure": "a calculated one from the Alexandria database"}, "values": {"mean_charges_e": null}, "ground_state": {"method": "r²SCAN", "program": "our DFT code", "energy_above_hull_meV_per_atom": 113, "magnetic_order": "ferromagnetic"}, "notes_on_the_results": {"notes": ["A run for this analysis departs from the ground state's: a moment differs by 1.43 μB. So one of the two isn't converged, or they are in different states. For that reason its figures, which follow, don't count as the crystal's values.", "Bader charges, in e, as each element's mean: La +0.78, Fe −1.06 and Cu −1.28.", "Where an element's atoms differ, their charges by site are: La1 +0.85, La2 +0.91 and La3 +0.58.", "The atoms' regions have mean volumes, in Å³, of: La 30.1, Fe 22.9 and Cu 26.4."]}, "run_times": {"this_property": ["Our DFT code, r²SCAN single point with Bader charges (10 atoms, 640 k-points, spin-polarised): 3.8 min on 16 vCPUs (AMD EPYC)."]}}